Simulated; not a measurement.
{"formula": "ScFe6Si6", "space_group": "P6/mmm", "property": "relaxed structure and formation energy", "method": {"name": "r²SCAN", "program": "dft", "known_error": "On magnetic metals in our tests, it missed measured formation enthalpies by 0.08 eV per atom and volumes by 2% on average. Its competing phases and elements may have used any of our builds. Put on one zero, their energies agreed within 0.13 meV per atom in nine of ten, but about one magnetic run in fifty ended in another state."}, "notes": ["A learned potential took the relaxation's first steps, and DFT finished it. No distortion of lower symmetry was looked for, except any that an order of spins or orbitals brings, so the crystal may be unstable against one.", "The hull is built from a list of measured and predicted phases of these elements, in the same method. Most of those were relaxed by a learned potential and then loosely by DFT, which in a few left the potential's cell as it was.", "In our tests the cohesive energies of 22 transition metals missed by 0.4 eV per atom on average, and a compound carries its elements' errors in proportion.", "The states at the Fermi level are averaged over about 0.1 eV.", "A label such as Si1 counts that element's sites, in the structure's order.", "The formation energy is relative to hcp Sc (ferromagnetic in r²SCAN, unlike the real metal; the moments lower that metal by about 40 meV per Sc atom), ferromagnetic bcc Fe and diamond Si.", "Our list of phases has no other structure of this formula, so none was compared.", "r²SCAN puts the magnetic metals Cr, Fe and Co too low in energy beside many of their compounds, so one that has been made can seem unstable, most of all where that element is among its competing phases. In our tests, the formation energies of CoSb, Co₂P, Zr₂Co, HfCo₂, FeGe, FeSi and Cr₃Si lay about 0.1 to 0.2 eV per atom above measured ones, but those of Pt's alloys with Cr or Fe (CrPt₃, FePt, FePt₃ and Fe₃Pt) lay about as far below.", "r²SCAN can give a metal moments that are too large, or that the real one lacks, and can choose the wrong order."], "values": {"formation_energy_eV_per_atom": -0.382, "energy_above_hull_meV_per_atom": 5, "cohesive_energy_eV_per_atom": 5.0, "band_gap_eV": 0.0, "states_at_fermi_level_per_eV_per_atom": 0.38, "unenhanced_sommerfeld_coefficient_mJ_per_K2_per_mol_of_atoms": 0.9, "density_g_per_cm3": 5.6, "volume_Å3_per_atom": 12.52, "magnetic_order": "antiferromagnetic", "kind_of_order_is_decided_in_this_method": true, "net_moment_μB_per_formula_unit": 0.0, "dimensions_of_bonding": 3, "is_polar": false, "nearest_neighbours_Å": {"Si–Si": 2.38, "Fe–Si": 2.41, "Sc–Si": 2.72}, "neighbours": {"Sc": "8 Si (2 at 2.72 and 6 at 2.83 Å) and 12 Fe at 3.13 Å", "Fe": "6 Si (2 at 2.41, 2 at 2.42 and 2 at 2.57 Å), 4 Fe at 2.45 Å and 2 Sc at 3.13 Å [distorted icosahedron]", "Si1": "6 Fe at 2.41 Å, 3 Sc at 2.83 Å and 3 Si at 2.83 Å", "Si2": "6 Fe at 2.42 Å and 3 Si at 2.83 Å", "Si3": "1 Si at 2.38 Å, 6 Fe at 2.57 Å and 1 Sc at 2.72 Å"}, "lowest_mixture_of_other_formulas": [{"formula": "FeSi", "space_group": "P2_13", "share_of_atoms": 0.615, "formation_energy_eV_per_atom": -0.276, "structure_is_from": "the Materials Project"}, {"formula": "ScFe2Si2", "space_group": "Pbcm", "share_of_atoms": 0.385, "formation_energy_eV_per_atom": -0.567, "structure_is_from": "the Materials Project"}], "energy_above_that_mixture_meV_per_atom": 5}, "structure": {"cell": {"a": 4.897, "c": 7.835}, "sites": [["Sc", "1a", 0, 0, 0], ["Fe", "6i", 0.5, 0, 0.2497], ["Si", "2c", "1/3", "2/3", 0], ["Si", "2d", "1/3", "2/3", 0.5], ["Si", "2e", 0, 0, 0.3478]], "relaxed_in": "r²SCAN", "before_relaxation": {"source": "a guess, made by putting other elements into another crystal's structure, and relaxing or resizing it with learned potentials", "space_group": "P6/mmm", "cell": {"a": 4.872, "c": 7.843}, "sites": [["Sc", "1a", 0, 0, 0], ["Fe", "6i", 0.5, 0, 0.2498], ["Si", "2c", "1/3", "2/3", 0], ["Si", "2d", "1/3", "2/3", 0.5], ["Si", "2e", 0, 0, 0.3487]]}}, "notes_on_the_results": {"notes": ["The relaxed crystal is itself among the listed phases, one built by analogy with a form of ScFe₆Ge₆."]}, "run_times": {"relaxation_and_ground_state": ["The learned potential PET-OMat, first guess at the structure, which DFT may not use (13 atoms): 11 s on 4 vCPUs (AMD EPYC).", "r²SCAN single point, 8 runs (13 atoms): from 16 s (320 k-points, light settings) to 41 s (384 k-points, spin-polarised, light settings) on 4 vCPUs (Intel Xeon), summing to 3.7 min.", "r²SCAN single point, 15 runs (spin-polarised): from 7 s (13 atoms, 320 k-points, light settings) to 59 s (26 atoms, 160 k-points, light settings) on 16 vCPUs, summing to 5.1 min.", "r²SCAN relaxation, 3 runs (spin-polarised): from 19 s (13 atoms, 320 k-points, 6 steps) to 71 s (26 atoms, 192 k-points, 9 steps) on 16 vCPUs, summing to 1.9 min.", "r²SCAN single point (13 atoms, 320 k-points, spin-polarised, light settings): 77 s on 16 vCPUs (Intel Xeon).", "r²SCAN single point with band energies (13 atoms, 700 k-points, bands at 138 k-points, spin-polarised): 54 s on 16 vCPUs (Intel Xeon).", "Together these used 2.7 vCPU-hours."]}}